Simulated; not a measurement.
{"material": "amorphous LaYO₃ on InGaAs₂", "family": "amorphous insulators on silicon, germanium and other cubic channels", "design": {"channel": "InGaAs2", "host": "La", "guest": "Y", "share": 0.5, "nitrogen": 0}, "what": "one cell of amorphous LaYO₃", "formula": "La19Y19O57", "method": "Quenched from the melt with the learned potential PET-MAD, which also gave the vibrations, and relaxed with its cell in r²SCAN (our DFT code). The gap with vibrations is from one snapshot, so its difference from the gap at rest is noisy. A gap is at Γ. It passes over one filled level for every 20 anions, and up to as many empty ones that are spread over fewer than ten atoms. The optical permittivity is from r²SCAN in VASP.", "check_against_measurements": {"summary": "This method failed its check, against internal photoemission from one group on 12 channels and photoemission from seven groups on silicon. Between channels, a change in the insulator's conduction edge over the channel's valence edge was 0.68 eV off (root mean square), where 0.5 was allowed and predicting no change gives 0.70. A change of insulator was 0.69 eV off for electrons, against 0.64, and 0.87 for holes, against 0.92. Without silica, both were about twice as far off as predicting no change. Against internal photoemission, the conduction edges of insulators other than silica lay 0.5 eV too low on silicon, on average, and 0.5 eV too high on germanium. Barriers for holes were 0.7 eV too high on average, and Al₂O₃'s and HfO₂'s on silicon 0.9 to 2.3 eV too high. Nine of the alloy channels weren't compared, SiGe among them. The channel's gap, which the barrier for electrons subtracts, is unchecked, as are the density, the permittivity and the bonds.", "properties": {}}, "caveats": ["By our own rule, a cell is partly crystallised if its cations' strongest Bragg peak is over half a perfect crystal's. Glassy ones have 0.15 to 0.4 of it, and some lie between.", "The hybrid's gaps of these glasses can miss those of real films by about 2 eV either way. Silica's is 9.9 eV against a measured 8.9 (Afanas'ev and Stesmans, 2000)."], "quench_ps": 13.8, "partly_crystallised": false, "density_g_cm3": 5.398, "optical_permittivity_zz": 3.916, "gap_ev": {"r2scan": 3.719, "hse06": 4.714, "dielectric_dependent_pbe0": 5.492, "dielectric_dependent_pbe0_with_vibrations": 5.216}, "cations": {"La": {"anions_around": 6.053, "median_bond_angstrom": 2.45}, "Y": {"anions_around": 5.842, "median_bond_angstrom": 2.26}}, "largest_force_left_ev_angstrom": 0.018, "structure_from_learned_potential": {"lattice_angstrom": [[11.693, 0.0, 0.0], [0.0, 11.693, 0.0], [0.0, 0.0, 11.693]], "sites_fractional": [["O", 0.6069, 0.1518, 0.2574], ["La", 0.2279, 0.2267, 0.0388], ["Y", 0.474, 0.2955, 0.2506], ["O", 0.1422, 0.044, 0.0057], ["Y", 0.2707, 0.0574, 0.3202], ["Y", 0.019, 0.7301, 0.005], ["O", 0.3167, 0.4898, 0.4459], ["O", 0.7695, 0.4341, 0.5648], ["La", 0.5005, 0.7901, 0.398], ["O", 0.4839, 0.901, 0.5745], ["La", 0.1882, 0.6196, 0.5332], ["Y", 0.2363, 0.7403, 0.2506], ["Y", 0.8109, 0.0509, 0.6657], ["O", 0.5762, 0.2929, 0.5416], ["O", 0.8968, 0.861, 0.0507], ["La", 0.7313, 0.2933, 0.4211], ["O", 0.9087, 0.8868, 0.288], ["La", 0.2862, 0.2995, 0.7138], ["Y", 0.2836, 0.9239, 0.0413], ["O", 0.1613, 0.9111, 0.2367], ["O", 0.8526, 0.0979, 0.9993], ["O", 0.1807, 0.0003, 0.4803], ["O", 0.8115, 0.6316, 0.3087], ["O", 0.4375, 0.984, 0.367], ["La", 0.2526, 0.6489, 0.8301], ["O", 0.9111, 0.9208, 0.7759], ["Y", 0.7706, 0.7893, 0.1881], ["Y", 0.0536, 0.1431, 0.5161], ["La", 0.6736, 0.3399, 0.7243], ["O", 0.3558, 0.0774, 0.1438], ["O", 0.659, 0.8861, 0.319], ["Y", 0.9547, 0.7559, 0.6926], ["O", 0.1577, 0.2961, 0.5528], ["La", 0.9459, 0.2459, 0.8815], ["La", 0.775, 0.619, 0.5038], ["O", 0.9876, 0.6558, 0.8401], ["La", 0.9838, 0.4119, 0.6188], ["O", 0.3954, 0.2231, 0.8992], ["O", 0.6594, 0.4483, 0.8983], ["La", 0.4729, 0.4192, 0.9383], ["O", 0.3043, 0.7627, 0.4276], ["O", 0.8779, 0.4079, 0.788], ["O", 0.5775, 0.6578, 0.5316], ["O", 0.983, 0.1417, 0.6949], ["Y", 0.7884, 0.0065, 0.3746], ["Y", 0.5157, 0.7542, 0.0239], ["O", 0.9218, 0.9841, 0.5096], ["O", 0.3918, 0.821, 0.1676], ["O", 0.4141, 0.1515, 0.6576], ["O", 0.3734, 0.2141, 0.3928], ["O", 0.5772, 0.3482, 0.1012], ["Y", 0.051, 0.8718, 0.4175], ["O", 0.1456, 0.2339, 0.8476], ["Y", 0.9775, 0.2841, 0.2613], ["La", 0.7955, 0.5875, 0.8796], ["O", 0.6316, 0.9683, 0.7602], ["O", 0.8068, 0.3595, 0.2242], ["O", 0.1219, 0.1777, 0.3222], ["O", 0.1226, 0.6496, 0.1333], ["O", 0.6078, 0.6859, 0.1714], ["O", 0.3421, 0.7191, 0.6798], ["O", 0.9245, 0.2688, 0.4611], ["O", 0.8659, 0.617, 0.0774], ["La", 0.5689, 0.7777, 0.7085], ["Y", 0.9883, 0.5849, 0.249], ["O", 0.4343, 0.907, 0.9356], ["La", 0.7545, 0.9344, 0.9181], ["La", 0.6838, 0.511, 0.1827], ["La", 0.9873, 0.0185, 0.1374], ["O", 0.8552, 0.1286, 0.2504], ["La", 0.4888, 0.4709, 0.528], ["O", 0.0245, 0.2537, 0.0809], ["O", 0.9696, 0.6003, 0.5684], ["O", 0.4087, 0.6113, 0.9506], ["Y", 0.2937, 0.8861, 0.5935], ["O", 0.7709, 0.7116, 0.6831], ["O", 0.6492, 0.9156, 0.0847], ["Y", 0.5224, 0.9911, 0.2001], ["O", 0.7014, 0.099, 0.5136], ["O", 0.3075, 0.3421, 0.1873], ["O", 0.4628, 0.4193, 0.7324], ["Y", 0.227, 0.3438, 0.3714], ["O", 0.1832, 0.5016, 0.7043], ["O", 0.1122, 0.8046, 0.6021], ["La", 0.7311, 0.2107, 0.1103], ["O", 0.76, 0.1838, 0.7881], ["O", 0.2792, 0.9847, 0.7533], ["La", 0.1019, 0.0085, 0.8126], ["O", 0.6581, 0.7401, 0.8988], ["O", 0.0669, 0.4362, 0.3212], ["Y", 0.4489, 0.0546, 0.8104], ["O", 0.0858, 0.6952, 0.364], ["O", 0.581, 0.4297, 0.3409], ["Y", 0.5037, 0.11, 0.5065], ["O", 0.1694, 0.8157, 0.9277]]}, "structure_after_r2scan": {"lattice_angstrom": [[11.562, 0.432, -0.17], [0.432, 11.77, -0.212], [-0.17, -0.212, 11.867]], "sites_fractional": [["O", 0.5933, 0.1516, 0.2092], ["La", 0.2086, 0.2425, 0.0403], ["Y", 0.4517, 0.2843, 0.2537], ["O", 0.1347, 0.0558, 0.9765], ["Y", 0.2703, 0.0632, 0.3227], ["Y", 0.0324, 0.713, 0.9933], ["O", 0.3101, 0.4855, 0.4592], ["O", 0.712, 0.4476, 0.5755], ["La", 0.5118, 0.8087, 0.3819], ["O", 0.4906, 0.9093, 0.5558], ["La", 0.1844, 0.6262, 0.5262], ["Y", 0.2502, 0.7368, 0.2454], ["Y", 0.8317, 0.0437, 0.644], ["O", 0.5505, 0.2787, 0.5772], ["O", 0.909, 0.8572, 0.0316], ["La", 0.7093, 0.2851, 0.4464], ["O", 0.9152, 0.895, 0.2665], ["La", 0.3112, 0.3067, 0.7194], ["Y", 0.2684, 0.9306, 0.0533], ["O", 0.1681, 0.9141, 0.2259], ["O", 0.8288, 0.1041, 0.9968], ["O", 0.1867, 0.9991, 0.4812], ["O", 0.8216, 0.6388, 0.3013], ["O", 0.4511, 1.0, 0.349], ["La", 0.2967, 0.685, 0.8034], ["O", 0.9054, 0.9151, 0.7669], ["Y", 0.7875, 0.7802, 0.1692], ["Y", 0.0603, 0.1575, 0.5271], ["La", 0.6708, 0.3389, 0.7391], ["O", 0.3302, 0.0855, 0.1482], ["O", 0.665, 0.8841, 0.2902], ["Y", 0.9481, 0.7438, 0.692], ["O", 0.1526, 0.3117, 0.5753], ["La", 0.9425, 0.225, 0.8785], ["La", 0.8032, 0.5926, 0.4876], ["O", 0.9608, 0.6347, 0.8354], ["La", 0.0356, 0.4465, 0.7187], ["O", 0.3828, 0.231, 0.9013], ["O", 0.6673, 0.3951, 0.94], ["La", 0.4685, 0.4307, 0.9567], ["O", 0.3054, 0.7725, 0.4216], ["O", 0.8685, 0.4001, 0.8137], ["O", 0.5959, 0.6282, 0.4357], ["O", 0.0057, 0.1164, 0.701], ["Y", 0.7848, 0.0092, 0.3547], ["Y", 0.5321, 0.7574, 0.0094], ["O", 0.9307, 0.993, 0.4888], ["O", 0.4085, 0.8068, 0.1746], ["O", 0.3752, 0.1215, 0.6651], ["O", 0.363, 0.2119, 0.4025], ["O", 0.5432, 0.3836, 0.1339], ["Y", 0.058, 0.8861, 0.3929], ["O", 0.1298, 0.3142, 0.8515], ["Y", 0.9576, 0.2851, 0.2812], ["La", 0.7822, 0.5637, 0.9315], ["O", 0.6005, 0.9665, 0.778], ["O", 0.7787, 0.3741, 0.2569], ["O", 0.1149, 0.1847, 0.3435], ["O", 0.1395, 0.645, 0.1326], ["O", 0.6557, 0.6466, 0.0999], ["O", 0.4041, 0.7022, 0.644], ["O", 0.9058, 0.254, 0.4645], ["O", 0.9006, 0.6212, 0.079], ["La", 0.593, 0.7869, 0.6861], ["Y", 0.002, 0.5864, 0.2415], ["O", 0.4371, 0.9373, 0.9833], ["La", 0.7555, 0.9427, 0.9108], ["La", 0.6401, 0.5246, 0.248], ["La", 0.9752, 0.0272, 0.1231], ["O", 0.8453, 0.1344, 0.2434], ["La", 0.4927, 0.4922, 0.5397], ["O", 0.004, 0.2467, 0.094], ["O", 0.9883, 0.5925, 0.5811], ["O", 0.4169, 0.6266, 0.9489], ["Y", 0.3084, 0.8838, 0.5839], ["O", 0.7767, 0.7508, 0.6079], ["O", 0.6583, 0.891, 0.0669], ["Y", 0.5204, 0.9899, 0.1716], ["O", 0.6923, 0.0862, 0.5033], ["O", 0.2769, 0.3389, 0.2008], ["O", 0.4716, 0.4282, 0.7579], ["Y", 0.2138, 0.3457, 0.3898], ["O", 0.2097, 0.5345, 0.7179], ["O", 0.1288, 0.7991, 0.6439], ["La", 0.7184, 0.2486, 0.1069], ["O", 0.7737, 0.1704, 0.767], ["O", 0.3084, 0.9192, 0.7685], ["La", 0.1098, 0.9621, 0.7959], ["O", 0.66, 0.7233, 0.8656], ["O", 0.0494, 0.4369, 0.3303], ["Y", 0.4324, 0.0452, 0.8277], ["O", 0.0899, 0.7033, 0.3593], ["O", 0.5483, 0.397, 0.3674], ["Y", 0.4917, 0.1073, 0.5202], ["O", 0.1717, 0.8114, 0.9304]]}, "run_times": ["r²SCAN and HSE06 on the channel's crystal in our DFT code (8 atoms): 279 s on 16 vCPUs (AMD EPYC).", "melt, quench and vibrations of the glass with PET-MAD, 6 runs (95 atoms): 1,310 to 1,797 s each on 4 vCPUs (AMD EPYC).", "r²SCAN relaxation of the glass in our DFT code, 6 runs (95 atoms): 314 to 618 s each on 16 vCPUs (AMD EPYC, Intel Xeon).", "levels of the glass in our DFT code, once with HSE06 and twice with dielectric-dependent PBE0, 6 runs (95 atoms): 247 to 301 s each on 16 vCPUs (AMD EPYC).", "melt and quench of the insulator on the channel with PET-MAD, 10 runs (230 atoms): 493 to 1,729 s each on 16 vCPUs (AMD EPYC, Intel Xeon).", "r²SCAN relaxation of the stack in our DFT code, 10 runs (230 atoms): 365 to 614 s each on 16 vCPUs (AMD EPYC, Intel Xeon)."]}